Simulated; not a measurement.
{"formula": "Bi2GeO5", "space_group": "C2/c", "property": "Bader charges", "method": {"name": "r²SCAN, with Bader's analysis of the density", "program": "our DFT code", "known_error": "In our tests on over 100 crystals, our DFT code's and VASP's mean charges of an element differed by 0.01 e in the median, and by about 0.3 e at most, in perchlorates, where our DFT code's match a calculation with all the electrons."}, "notes": ["A Bader charge is not an oxidation state: in a salt it's usually smaller, and in an alloy it also counts how the atoms share the space.", "Our own script averages the atoms' charges, and gives any maximum of the density on a bond between two like atoms of a non-metal or metalloid to those atoms.", "The values leave out spin–orbit coupling.", "The remaining notes are on the crystal's structure and ground state.", "With spin–orbit coupling a gap in r²SCAN is usually too narrow, so it needn't be nearer the real one than the gap without."], "caution": "The crystal's structure or ground state is in some doubt; see the notes after the results.", "values": {"mean_charges_e": {"Bi": 2.02, "Ge": 2.45, "O": -1.3}, "mean_basin_volumes_Å3": {"Bi": 18.8, "Ge": 8.2, "O": 16.1}}, "structure": {"cell": {"a": 15.097, "b": 7.027, "c": 11.242, "beta": 122.27}, "sites": [["Bi", "8f", 0.0461, 0.2442, 0.4911], ["Bi", "8f", 0.1431, 0.1114, 0.8463], ["Ge", "8f", 0.1825, 0.4088, 0.3141], ["O", "8f", 0.0239, 0.086, 0.9079], ["O", "8f", 0.0883, 0.5072, 0.1515], ["O", "8f", 0.1263, 0.2017, 0.3339], ["O", "8f", 0.1982, 0.1339, 0.6727], ["O", "8f", 0.2046, 0.4357, 0.9504]], "relaxed_in": "r²SCAN", "starting_structure": "a calculated one from the Alexandria database"}, "ground_state": {"method": "r²SCAN", "program": "our DFT code", "energy_above_hull_meV_per_atom": 51, "magnetic_order": "none"}, "notes_on_the_results": {"notes": ["The remaining notes are on the crystal's structure and ground state.", "Another structure of this formula, one from the Materials Project in space group Cmc2_1, lies 43 meV per atom below the crystal.", "The ground state's band edges weren't searched for again with spin–orbit coupling, so its gap with that may be too wide.", "Without spin–orbit coupling, a wide gap in r²SCAN of an oxide of Bi is typically within about 10% of the measured edge of absorption."]}, "run_times": {"this_property": ["Our DFT code, r²SCAN single point with Bader charges (32 atoms, 100 k-points): 24 s on 16 vCPUs (AMD EPYC)."]}}